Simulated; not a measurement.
{"formula": "RbAcPd6O8", "space_group": "Pm-3", "property": "band gap", "method": {"name": "HSE06, without phonons or spin–orbit coupling, but for the values that name the coupling", "program": "dft", "known_error": "We have no test on such crystals, and in our tests on nine compounds of Pd, Pt or Ir without moments, none an oxide, fluoride or chloride, HSE06 missed the measured gap by 0.3 eV on average, either way."}, "notes": ["The change that spin–orbit coupling makes to the gap is from HSE06 made self-consistent with it."], "caution": "Some of these results are doubtful; see the notes after them.", "values": {"band_gap_eV": 0.36, "gap_type": "direct", "valence_top_at": "Γ", "conduction_bottom_at": "Γ", "least_direct_gap_eV": 0.36, "band_gap_with_spin_orbit_eV": 0.29, "least_direct_gap_with_spin_orbit_eV": 0.29}, "structure": {"cell": {"a": 5.94}, "sites": [["Rb", "1a", 0, 0, 0], ["Ac", "1b", 0.5, 0.5, 0.5], ["Pd", "6f", 0.2471, 0, 0.5], ["O", "8i", 0.2553, 0.2553, 0.2553]], "relaxed_in": "r²SCAN", "starting_structure": "a guess, made by putting other elements into a known structure and scaling its cell"}, "ground_state": {"method": "r²SCAN", "program": "dft", "energy_above_hull_meV_per_atom": 62, "band_gap_eV": 0.0, "band_gap_with_spin_orbit_eV": 0.0, "magnetic_order": "none"}, "notes_on_the_results": {"notes": ["In so narrow a gap the coupling may have inverted the bands, which this calculation doesn't check.", "The remaining notes are on the crystal's structure and ground state.", "The ground state's bands, in r²SCAN, touch or overlap only slightly, and that functional can close a real gap."]}, "run_times": {"this_property": ["HSE06 single point with band energies, 3 runs (16 atoms, 5×5×5 k-mesh): from 45 s to 50 s (both of those: bands at 3 k-points) on 32 vCPUs (Intel Xeon), summing to 2.4 min.", "HSE06 single point (16 atoms, 5×5×5 k-mesh): 2.5 min on 16 vCPUs (Intel Xeon).", "HSE06+SOC single point with band energies, 3 runs (16 atoms, 5×5×5 k-mesh): from 87 min (bands at 3 k-points) to 1.9 h (bands at 1 k-point) on 32 vCPUs (Intel Xeon), summing to 5.0 h.", "Together these used 163 vCPU-hours."]}}